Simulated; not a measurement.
{"series": "The residual resistivity of Al2Sc (C15) as it loses its order", "what_changes": "the long-range chemical order, and lastly the lattice", "about": "These values are gathered from the members' own records, and the series may have further members that aren't given here. A pair of members is compared in the methods that have both. The methods disagree on it if two put it in opposite orders, each by more than any stated margin, and it's otherwise too close to tell if one is within that margin. Signs are counted likewise. A percentage is null where the mean size is within the margin. Agreement between methods doesn't show that they're right.", "quantities": [{"quantity": "the residual resistivity, in µΩ·cm", "methods_and_checks": [{"for": ["an order of 0.76", "an order of 0.01"], "about": "The Kubo–Greenwood formula on plane-wave DFT in VASP, with our own extrapolation from an added scattering rate η to none, in three random supercells of about 200 sites, with their atoms at rest after relaxations by a learned potential and then PBEsol. The cells' scatter leaves a value unsure by several per cent or more, in all the methods alike, so close members' order is unsure. We didn't calculate whether a crystal would hold so much disorder. We compared about 680 of our results with about 3 defects for each 100 sites, in PBEsol, with the dilute limit by another method and program, which they needn't match exactly. In hosts with ample carriers, about 530 defects with no spin gave a median of 0.99 times that limit, with four fifths between 0.78 and 1.22 times, and all between 0.3 and 2.5. Another 70 weak scatterers, whose limit is under 5 µΩ·cm, gave 0.8 to 2.3 times, and 34 that were run with spin 0.2 to 1.9. In semimetals and other hosts with few carriers, 46 gave 0.1 to 3.3 times. That leaves out the cases that we call unresolved and ten whose guests lay in another place, and no larger amount was compared. The functionals share these errors, so their spread is no bound on them. This method narrowly passed its lab check on crystals. r²SCAN (or PBEsol, for three with moments) was off by a factor of 1.32 on average, where our limit for passing is 1.35, against the measured residual resistivities of 21 crystals with 2 to 26% of vacancies or solutes. It gave 0.6 to 1.3 times the measured value, but 3.5 times for one nitride whose perfect crystal is unstable. It put in the right order all ten pairs that differ only in amount, and whose measured values differ by over 20%. None had interstitials or exchanged atoms, and none was of NiAl, TiN, Ru, Mo, Rh or Ir."}, {"for": ["amorphous"], "about": "The Kubo–Greenwood formula on plane-wave DFT in VASP, with our own extrapolation from an added scattering rate η to none, in three glasses of about 140 atoms that a learned potential quenched, with their atoms at rest after relaxations by a learned potential and then PBEsol. The cells' scatter leaves a value unsure by several per cent or more, in all the methods alike, so close members' order is unsure. We haven't tested the size of the glass's cell, or the speed of its quench. This method missed its lab check on glasses. r²SCAN (or PBEsol, for one with moments) was off by a factor of 1.5 on average, where our limit for passing is 1.35, against the measured resistivities of 14 amorphous alloys of transition metals with Si, Al or N. It was too low for 12 of them, and sevenfold too low for the richest in Si. It also put two of Ti with Si in the wrong order, among three pairs that differ only in composition. All were of two elements, only one had N, and none had Cu, Ru, Rh, Ir, B, C, O or two transition metals."}], "members": [{"member": "an order of 0.76", "r²SCAN": 123.0, "PBEsol": 124.0, "LDA": 126.0}, {"member": "an order of 0.01", "note": "In the relaxation up to 82% of a cell's atoms on sites moved by over 0.6 Å, so the lattice has partly rebuilt itself, and the name says only how it began. A cell changed its shape by 7%, which a film's surroundings might not allow.", "r²SCAN": 137.0, "PBEsol": 135.0, "LDA": 136.0}, {"member": "amorphous", "r²SCAN": 134.0, "PBEsol": 132.0, "LDA": 134.0}], "agreement": {"margin": 2.0, "all methods": {"on_each_member's_sign": {"agree": 3, "disagree": 0}, "on_each_pair's_order": {"agree": 2, "disagree": 0, "too_close_to_tell": 1}}, "PBEsol against r²SCAN": {"on_each_member's_sign": {"agree": 3, "disagree": 0}, "on_each_pair's_order": {"agree": 3, "disagree": 0}, "mean_difference": -1.0, "mean_absolute_difference_as_percent_of_the_mean_size": 1.3, "mean_absolute_difference_in_changes_between_members_as_percent_of_their_mean_size": 21.4}, "LDA against r²SCAN": {"on_each_member's_sign": {"agree": 3, "disagree": 0}, "on_each_pair's_order": {"agree": 2, "disagree": 0, "too_close_to_tell": 1}, "mean_difference": 0.667, "mean_absolute_difference_as_percent_of_the_mean_size": 1.0, "mean_absolute_difference_in_changes_between_members_as_percent_of_their_mean_size": 28.6}}}]}